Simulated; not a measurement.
{"formula": "Tl3LaSm2S6", "space_group": "C2/m", "property": "electric field gradients and quadrupole couplings", "method": {"name": "r²SCAN+rVV10", "program": "our DFT code", "known_error": "In our tests on 74 crystals, 83 quadrupole couplings of various elements lay typically 10% from the measured ones, and within 25% four times in five, though small ones can be far off."}, "notes": ["The gradients are for atoms at rest. Vzz is the tensor's principal value of largest size. A coupling is the size of eQVzz/h, for the isotope's tabulated quadrupole moment Q (Stone, IAEA, INDC(NDS)-0833, 2021). A site's number counts its element's sites in the structure's order.", "Spin–orbit coupling is left out, which can move the gradients at and beside Tl. In our tests it moved some heavy elements' by next to nothing, and Bi's in Bi₂Se₃ by over half.", "We haven't compared a gradient at Tl1 and Tl2 with measurement, so the known error doesn't cover it.", "Any hyperfine field from the 4f moments of Sm is left out.", "The remaining notes are on the crystal's structure and ground state.", "Sm is calculated as trivalent, with its 4f electrons held in the core, so their moment and levels are left out. Its PAW file is pslibrary's, regenerated with an added f projector that was set by agreement with VASP.", "Sm's empty 4f level may really lie below the conduction band, and narrow the gap.", "The gap in r²SCAN+rVV10 is typically 20 to 30% too narrow, by our tests.", "The ground state's values with spin–orbit coupling are our DFT code's without it, plus the changes that VASP finds in r²SCAN, since our DFT code can't add it with our PAW files that hold 4f electrons in the core."], "structure": {"cell": {"a": 7.17, "b": 12.415, "c": 7.79, "beta": 107.85}, "sites": [["Tl", "2a", 0, 0, 0], ["Tl", "4g", 0, 0.334, 0], ["La", "2d", 0, 0.5, 0.5], ["Sm", "4h", 0, 0.1666, 0.5], ["S", "4i", 0.2272, 0, 0.7045], ["S", "8j", 0.2395, 0.3293, 0.7065]], "relaxed_in": "r²SCAN+rVV10", "starting_structure": "a calculated one from the Alexandria database"}, "values": {"sites": {"Tl1": {"Vzz_1e21_V_per_m2": -6.78, "asymmetry": 0.25}, "Tl2": {"Vzz_1e21_V_per_m2": -6.34, "asymmetry": 0.22}, "La": {"Vzz_1e21_V_per_m2": 5.48, "asymmetry": 0.16, "Vzz_axis": "at 60° to its shortest bond (to S)", "isotope": "139La", "quadrupole_coupling_size_MHz": 27.3, "highest_NQR_line_MHz": 5.83}, "Sm": {"Vzz_1e21_V_per_m2": null}, "S1": {"Vzz_1e21_V_per_m2": 1.03, "asymmetry": 0.59, "isotope": "33S", "quadrupole_coupling_size_MHz": 1.72, "highest_NQR_line_MHz": 0.91}, "S2": {"Vzz_1e21_V_per_m2": 1.12, "asymmetry": 0.48, "isotope": "33S", "quadrupole_coupling_size_MHz": 1.88, "highest_NQR_line_MHz": 0.975}}}, "ground_state": {"method": "r²SCAN+rVV10", "program": "our DFT code", "energy_above_hull_meV_per_atom": 5, "magnetic_order_without_4f_moments": "none"}, "notes_on_the_results": {"notes": ["In 10²¹ V/m², Vzz comes out as +3.68 (asymmetry 0.08) at Sm. That isn't given as a value, since the 4f electrons are frozen as a round shell, which leaves out their own gradient."]}, "run_times": {"this_property": ["Our DFT code, r²SCAN+rVV10 single point with electric field gradients (12 atoms, 135 k-points): 14 s on 16 vCPUs (Intel Xeon)."]}}